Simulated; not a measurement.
{"formula": "BiSCl", "space_group": "Pnma", "property": "relaxed structure and ground state", "method": {"name": "revPBE+D3", "program": "dft", "in_general": "The crystal is relaxed with density functional theory in a plane-wave PAW code, using revPBE+D3, with spin. That is revPBE, a GGA functional, with the D3(BJ) correction for dispersion forces. DFT starts from a learned potential's guess (PET-MAD or PET-OMat) where that lies near the starting structure, and from the starting structure too where the guess goes far. A few collinear magnetic orders are tried wherever a moment survives, and the relaxation keeps the starting symmetry unless such an order lowers it. All this is at 0 K, for perfectly ordered crystals, without zero-point energy, spin–orbit coupling or a Hubbard U.", "caveats": ["Spin–orbit coupling, which is left out, may narrow this gap. In our tests on 266 insulators with bismuth, pooled over methods from PBE and r²SCAN to hybrids and G₀W₀, it took 0.45 eV off the gap in the median, and up to 1.7."]}, "structure": {"cell": {"a": 7.756, "b": 3.986, "c": 9.549}, "sites": [["Bi", "4c", 0.1513, 0.25, 0.1348], ["S", "4c", 0.3249, 0.25, 0.4438], ["Cl", "4c", 0.0094, 0.25, 0.6815]], "relaxed_in": "revPBE+D3", "starting_structure": "a measured one from the Crystallography Open Database", "before_relaxation": {"space_group": "Pnma", "cell": {"a": 7.751, "b": 3.995, "c": 9.992}, "sites": [["Bi", "4c", 0.1397, 0.25, 0.1323], ["S", "4c", 0.3214, 0.25, 0.4514], ["Cl", "4c", 0.0194, 0.25, 0.6927]]}}, "values": {"volume_Å3_per_atom": 24.6, "density_g_per_cm3": 6.22, "formation_energy_eV_per_atom": -0.791, "band_gap_eV": 1.81, "least_direct_gap_eV": 1.91, "magnetic_order": "none"}, "measured": ["Measured at an unlisted temperature: a = 7.751 Å, b = 3.995 Å and c = 9.992 Å (Voutsas and Rentzeperis, Zeitschrift für Kristallographie 152, 109, 1980; COD 8103601). The relaxed volume is 4.6% smaller. In the measured cell, the relaxed fractional coordinates put every atom within 0.14 Å of its measured place."], "notes_on_the_results": {"notes": ["Relaxed BiSCl: space group Pnma, 12 atoms in the primitive cell, 24.60 Å³ per atom, 6.22 g/cm³", "Neighbours: Bi has 4 S (1 at 2.64, 2 at 2.71 and 1 at 3.24 Å) and 4 Cl (2 at 2.93 and 2 at 3.33 Å). S has 4 Bi (1 at 2.64, 2 at 2.71 and 1 at 3.24 Å). Cl has 4 Bi (2 at 2.93 and 2 at 3.33 Å, the nearest two 86° apart). The shortest Bi–Bi distance is 3.99 Å.", "The strongest bonds, judged by their lengths, form chains, and the shortest contact between those is Bi–S at 3.24 Å.", "Formation energy: −0.791 eV per atom, from rhombohedral Bi (space group R-3m), orthorhombic S₈ (space group Fddd) and Cl₂ molecules.", "Magnetism: no moments survive from a start with parallel spins.", "Band gap (revPBE+D3): 1.81 eV, indirect, from a point near k = (0, 0.17, 0) to Γ. At their nearest, the two edges' k-points lie 0.26 Å⁻¹ apart. The least direct gap is 1.91 eV, at Γ. Spin–orbit coupling, which is left out, may narrow this gap. In our tests on 266 insulators with bismuth, pooled over methods from PBE and r²SCAN to hybrids and G₀W₀, it took 0.45 eV off the gap in the median, and up to 1.7. Here k is in the reciprocal axes of the conventional cell."]}, "run_times": {"this_calculation": ["revPBE+D3 single point (12 atoms, 36 k-points, spin-polarised): 7 s on 4 vCPUs (AMD EPYC).", "revPBE+D3 relaxation (12 atoms, 36 k-points, 10 steps): 13 s on 4 vCPUs (AMD EPYC).", "revPBE+D3 relaxation (12 atoms, 126 k-points, 2 steps): 4 s on 16 vCPUs (AMD EPYC).", "revPBE+D3 single point with band energies, 3 runs (12 atoms, 36 k-points): from 7 s (bands at 27 k-points) to 9 s (bands at 65 k-points) on 4 vCPUs (AMD EPYC), summing to 23 s.", "s-dftd3, D3 dispersion energies at several volumes (12 atoms): 1 s on 4 vCPUs (AMD EPYC).", "Together these used 4.0 vCPU-minutes."]}}